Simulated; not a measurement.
{"formula": "Mg3Ni2Ir3B", "space_group": "P-62m", "property": "electric field gradients and quadrupole couplings", "method": {"name": "r²SCAN", "program": "our DFT code", "known_error": "These runs use our DFT code's usual PAW data, as the ground state did."}, "notes": ["The gradients are for atoms at rest. Vzz is the tensor's principal value of largest size. A coupling is the size of eQVzz/h, for the isotope's tabulated quadrupole moment Q (Stone, IAEA, INDC(NDS)-0833, 2021).", "Spin–orbit coupling is left out, which can move the gradients at and beside Ir. In our tests it moved some heavy elements' by next to nothing, and Bi's in Bi₂Se₃ by over half.", "The gradients are those of the magnetic state, whose order, uneven filling of the orbitals or slight distortion can give a site a gradient or an asymmetry that the structure's symmetry forbids. Where it makes a site's atoms differ, the largest is given. An NQR line leaves out the hyperfine field of that order, which would split it.", "The remaining notes are on the crystal's structure and ground state.", "r²SCAN can give a metal moments that are too large, or that the real one lacks, and can choose the wrong order."], "caution": "Some of these results are doubtful; see the notes after them.", "values": {"sites": {"Mg": {"Vzz_1e21_V_per_m2": 0.13, "asymmetry": 0.96, "isotope": "25Mg", "quadrupole_coupling_size_MHz": 0.649, "highest_NQR_line_MHz": 0.173}, "Ni": {"Vzz_1e21_V_per_m2": -1.62, "asymmetry": 0.0, "isotope": "61Ni", "quadrupole_coupling_size_MHz": 6.33, "highest_NQR_line_MHz": 3.16}, "Ir": {"Vzz_1e21_V_per_m2": 7.6, "asymmetry": 0.9, "Vzz_axis": "at right angles to c", "isotope": "191Ir", "quadrupole_coupling_size_MHz": 150, "highest_NQR_line_MHz": 84.6}, "B": {"Vzz_1e21_V_per_m2": -0.2, "asymmetry": 0.0, "isotope": "11B", "quadrupole_coupling_size_MHz": 0.198, "highest_NQR_line_MHz": 0.099}}}, "structure": {"cell": {"a": 6.761, "c": 2.958}, "sites": [["Mg", "3f", 0.3927, 0, 0], ["Ni", "2d", "1/3", "2/3", 0.5], ["Ir", "3g", 0.7543, 0, 0.5], ["B", "1a", 0, 0, 0]], "relaxed_in": "r²SCAN", "starting_structure": "a calculated one from the Alexandria database"}, "ground_state": {"method": "r²SCAN", "program": "our DFT code", "energy_above_hull_meV_per_atom": 110, "magnetic_order": "ferromagnetic", "kind_of_order_is_decided_in_this_method": false}, "notes_on_the_results": {"notes": ["By Löwdin's projections in our DFT code, Ir's d orbitals hold 8.27 electrons, and dxy + dx²−y² − (dxz + dyz)/2 − dz² is −0.23, with z along the axis of Vzz. These counts move charge from anions to cations, so they compare only between sites with like neighbours, and to about 0.03 electron. A positive imbalance makes Vzz more positive, but uneven p orbitals, which aren't counted, often outweigh it.", "The gradient at Ir is less sure than the known error says.", "The gradient at Ni is less sure than the known error says. In our repeats of gradients over 0.3 × 10²¹ V/m² that passed our other checks, our DFT code's and VASP's sizes differed by over a quarter at 17 of 48 sites of Ni, against 4% of the sites of most other elements.", "At Mg, Ni and B, a coarser mesh of k-points may change the gradient by up to a quarter, or by 0.04 × 10²¹ V/m² where it is small.", "Where the asymmetry is near 1, Vzz's sign and axis say little.", "The remaining notes are on the crystal's structure and ground state.", "The magnetic order is undecided, since the lowest states are too close to rank with confidence."]}, "run_times": {"this_property": ["Our DFT code, r²SCAN single point with electric field gradients (9 atoms, 4,032 k-points, spin-polarised): 6.5 min on 4 vCPUs (Intel Xeon).", "Our DFT code, r²SCAN single point with electric field gradients on a coarser k-mesh as a check, 3 runs (9 atoms, 2,100 k-points, spin-polarised): 2.7 to 4.8 min each on 4 vCPUs (Intel Xeon), summing to 12 min.", "Our DFT code, r²SCAN search for the lowest filling of the orbitals with electric field gradients on a coarser k-mesh as a check (9 atoms, 2,100 k-points, spin-polarised): 2.7 min on 4 vCPUs (Intel Xeon).", "Our DFT code, r²SCAN single point (9 atoms, 1,088 k-points, spin-polarised): 4.3 min on 4 vCPUs (Intel Xeon).", "Together these used 1.7 vCPU-hours."]}}